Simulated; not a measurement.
{"film": "amorphous SiOCN with 11% H", "guest": "Cd", "charge": "0", "method": "Plane-wave PAW DFT in our DFT code, at Γ, in fixed periodic cells with one added atom of the guest. Many starts were proposed by a learned potential, and r²SCAN found every structure here, with a cutoff of 330 eV, coarse grids and a held total spin. Energies are single points at those structures, with a free spin and the program's search for lower electronic states, in r²SCAN, r²SCAN+rVV10 and PBEsol at 570 eV, and in HSE06 and DD-PBE0 at 510 eV. (The cutoffs are smooth, and the program's warnings quote their upper ends, 10% higher.) Another method may prefer another site, spin or path than r²SCAN's. DD-PBE0 is PBE0 with 1/ε∞ of exact exchange, here 0.36. A full shell with a wide gap was tested for a magnetic state only in r²SCAN. There is no spin–orbit coupling, and no thermal or zero-point term. A cell's highest filled and lowest empty Kohn–Sham levels are given where they lie at the guest, shifted for its images, which can put them outside the gap.", "cells": "The film is modelled by 5 periodic cells, with no surface, which were chosen from 12 for a low energy and a wide gap. Each was built from chosen groups, with no dangling bond, by Wooten, Winer and Weaire's bond switching on our own rough springs, at a chosen 2.25 g/cm³, so its chemistry is assumed, and a deposited film has more defects. The learned potential PET-MAD-S 1.6 then relaxed each, with or without a brief anneal, and kept whichever of 40 or more local disturbances lowered it, and r²SCAN+rVV10 relaxed it to zero stress. This record uses 3 of them.", "check_against_measurements": "This film and charge haven't been checked. In the method's main check, which it missed, singly charged ions' barriers in SiO₂ and As₂Se₃ were about a quarter too low. Six looser comparisons were from 56% too low to 31% too high, and four disputed or doubtful measurements were missed by factors of 2 to 9.", "known_errors": "Cells' barriers scatter by a median 21% of their mean. A missed chain leaves a barrier too high, and a missed site too low. Searched twice as hard from another seed, 11 barriers under 2.8 eV moved by a mean of 7% (37% at worst). Higher ones are usually too high: 11 moved by a mean of 12% (39% at worst), mostly downwards. The RPA, at r²SCAN's structures, differed from 113 full shells' barriers by a mean of 4%, and VASP's r²SCAN from 14 barriers by 1%. In cells four times as large, 9 barriers at charge +1 moved by a mean of 1.4%, and 3 other saddles weren't found again. Real films have rarer and deeper traps, and other defects, than a few small cells do.", "film_alone": {"atoms_in_a_cell": {"Si": 40, "O": 40, "N": 18, "C": 10, "H": 14}, "density_g_per_cm3": 2.35, "r²SCAN_permittivity_at_Γ_as_a_median_of_three_cells": {"static": 4.79, "optical": 2.75}, "gap_at_Γ_eV": {"r²SCAN": 4.75, "r²SCAN+rVV10": 4.66, "PBEsol": 4.15, "HSE06": 5.63, "DD-PBE0": 7.36}}, "definitions": "A cell's barrier is the highest top on the lowest chain of hops found that takes the guest from its lowest site to a site at least 10 Å away, and counts from the lowest site. The search, in r²SCAN, pulled the guest from the low sites in many directions, ran elastic bands between some of them, converged the saddles that mattered, and relaxed to both sides of each. The other methods were run only at the first site and r²SCAN's one or two highest tops, so they can miss their own highest. It's that atom's own barrier, with no field and no other defect. The charge is the whole cell's, and the barrier has no correction for its images. The film's strain energy is that of its atoms as they stand, with the guest taken away, over the untouched film. Its lasting change compares the last site with the first, each emptied and relaxed. Two of the film's atoms count as bonded up to 0.33 Å over their covalent radii's sum, unless both are Si, Ge, B or P and they share two or more N, O or C neighbours. A bond is listed as broken or made only if their distance also changes by over 0.5 Å, and a metal's contacts with metals, Si or Ge aren't listed.", "this_charge's_mean_energy_over_the_stablest_at_mid-gap_eV": {"r²SCAN": 0.0, "HSE06": 0.0}, "mean_barrier_eV": {"r²SCAN": 1.73, "r²SCAN+rVV10": 1.7, "PBEsol": 1.64, "HSE06": 1.86, "DD-PBE0": 1.91}, "methods_spread_percent_of_r²SCAN's": 16, "methods_agree_on_the_cells'_order": true, "rates": {"about": "log₁₀ of the rate a second of such a move, from each method's mean barrier, with an assumed prefactor of 10¹³ a second, no field, and the film and the charge unchanged. An error of 0.2 eV is 1.5 powers of ten at 400 °C.", "100 °C": {"r²SCAN": -10.4, "r²SCAN+rVV10": -10.0, "PBEsol": -9.1, "HSE06": -12.1, "DD-PBE0": -12.8, "r²SCAN's_slowest_and_fastest_cells": [-22.1, 0.2]}, "400 °C": {"r²SCAN": 0.0, "r²SCAN+rVV10": 0.3, "PBEsol": 0.7, "HSE06": -0.9, "DD-PBE0": -1.3, "r²SCAN's_slowest_and_fastest_cells": [-6.4, 5.9]}}, "by_cell": {"cell 1": {"search": "99 pulls and 11 bands met 35 sites and 3 converged saddles, in 2,322 force calls, until nothing was left to try.", "barrier_eV": {"r²SCAN": 0.95, "r²SCAN+rVV10": 0.94, "PBEsol": 0.79, "HSE06": 1.02, "DD-PBE0": 1.02}, "r²SCAN": {"lowest_site": {"film's_bonds_changed": "none", "neighbours_Å": "none (the nearest is H at 2.83)", "guest's_Bader_charge_e": 0.12, "cell's_moment_μB": 0, "highest_filled_level": {"over_the_film's_valence_edge_eV": 1.43, "share_on_the_guest": 0.7}, "film's_strain_energy_eV": 0.01, "atoms_within_3.6_Å_of_the_guest_xyz": "H -0.66 2.59 0.93; H -2.76 0.87 -0.87; O 1.60 2.32 -1.38; O -0.88 -2.92 1.08; O 3.24 0.49 -0.43; O -1.77 -2.62 -1.30; O -2.35 -0.57 -2.63; N -1.51 2.97 1.32"}, "highest_top": {"distance_from_the_lowest_site_Å": 6.3, "film's_bonds_changed_since_then": "none", "neighbours_Å": "O 2.60", "guest's_Bader_charge_e": 0.13, "cell's_moment_μB": 0, "highest_filled_level": {"over_the_film's_valence_edge_eV": 2.17, "share_on_the_guest": 0.59}, "film's_strain_energy_eV": 0.19, "atoms_within_3.6_Å_of_the_guest_xyz": "H -1.53 -1.00 -1.54; O 0.75 -1.20 2.18; O 1.31 2.06 -1.44; O -1.26 2.57 -0.99; H -0.37 -2.16 -2.13; C -1.42 -2.05 -1.85; N 0.78 2.85 0.99; Si 0.27 3.04 -0.64; O -0.59 -3.05 0.87; Si -1.73 -3.06 -0.29; Si 0.06 -2.69 2.32"}, "hops": [{"top_eV": 0.4, "neighbours_at_the_top_Å": "none (the nearest is H at 2.54)", "next_site_eV": 0.05, "neighbours_there_Å": "none (the nearest is H at 2.77)", "guest_moves_Å": 3.9, "film's_largest_move_Å": 0.1}, {"top_eV": 0.95, "neighbours_at_the_top_Å": "O 2.60", "next_site_eV": 0.11, "neighbours_there_Å": "none (the nearest is H at 2.54)", "guest_moves_Å": 5.1, "film's_largest_move_Å": 0.1}, {"top_eV": 0.33, "neighbours_at_the_top_Å": "none (the nearest is H at 2.42)", "next_site_eV": 0.0, "neighbours_there_Å": "none (the nearest is H at 2.83)", "guest_moves_Å": 6.0, "film's_largest_move_Å": 0.1}], "film's_bonds_changed_at_the_end": "none", "lasting_change_in_the_film_eV": 0.0}}, "cell 2": {"search": "191 pulls and 14 bands met 40 sites and 9 converged saddles, in 6,208 force calls, of which the last 3,602 gained little or nothing.", "barrier_eV": {"r²SCAN": 1.64, "r²SCAN+rVV10": 1.58, "PBEsol": 1.43, "HSE06": 1.83, "DD-PBE0": 1.82}, "r²SCAN": {"lowest_site": {"film's_bonds_changed": "none", "neighbours_Å": "none (the nearest is H at 2.93)", "guest's_Bader_charge_e": 0.1, "cell's_moment_μB": 0, "highest_filled_level": {"over_the_film's_valence_edge_eV": 0.85, "share_on_the_guest": 0.68}, "film's_strain_energy_eV": 0.01, "atoms_within_3.6_Å_of_the_guest_xyz": "H -0.62 1.35 -2.53; H 2.58 -0.46 -1.31; H 0.95 -2.94 0.15; O -3.04 -0.21 -1.13; O -0.17 -0.97 3.30; N 2.34 -1.22 2.39; Si 1.29 -0.26 3.34; N 1.06 1.45 3.12"}, "highest_top": {"distance_from_the_lowest_site_Å": 8.6, "film's_bonds_changed_since_then": "none", "neighbours_Å": "H 2.29", "guest's_Bader_charge_e": 0.15, "cell's_moment_μB": 0, "highest_filled_level": {"over_the_film's_valence_edge_eV": 1.96, "share_on_the_guest": 0.56}, "film's_strain_energy_eV": 0.69, "atoms_within_3.6_Å_of_the_guest_xyz": "H -0.29 -2.27 0.18; H -1.11 0.95 -2.04; H -0.77 2.06 1.70; O 0.83 -0.78 2.60; C -0.32 1.61 -2.39; N -0.76 1.41 2.47; O 0.74 -2.11 -2.12; O 2.27 0.49 -2.15; C 0.11 -3.10 0.78; O 0.10 3.20 0.36; Si 0.69 0.76 3.08; Si -0.09 3.06 -1.27; O -1.60 -1.18 -2.86; Si 0.80 -2.41 2.40; Si 1.13 0.85 -3.28"}, "hops": [{"top_eV": 1.57, "neighbours_at_the_top_Å": "N 2.64", "next_site_eV": 0.64, "neighbours_there_Å": "O 2.67", "guest_moves_Å": 5.5, "film's_largest_move_Å": 0.2}, {"top_eV": 1.64, "neighbours_at_the_top_Å": "H 2.29", "next_site_eV": 0.0, "neighbours_there_Å": "none (the nearest is H at 2.93)", "guest_moves_Å": 7.6, "film's_largest_move_Å": 0.2}], "film's_bonds_changed_at_the_end": "none", "lasting_change_in_the_film_eV": 0.0}}, "cell 3": {"search": "14 paths that a learned potential proposed, 418 pulls (14 of them drawing together atoms of the film that had lost a bond) and 27 bands met 52 sites and 37 converged saddles, in 13,038 force calls, until nothing was left to try.", "barrier_eV": {"r²SCAN": 2.6, "r²SCAN+rVV10": 2.59, "PBEsol": 2.69, "HSE06": 2.72, "DD-PBE0": 2.89}, "r²SCAN": {"lowest_site": {"film's_bonds_changed": {"broken": {"Si–C": 1}}, "neighbours_Å": "C 2.10, Si 2.43, O 2.66", "guest's_Bader_charge_e": 0.55, "cell's_moment_μB": 0, "highest_filled_level": {"over_the_film's_valence_edge_eV": 0.61, "share_on_the_guest": 0.17}, "film's_strain_energy_eV": 2.58, "atoms_within_3.6_Å_of_the_guest_xyz": "C 0.20 -1.13 -1.76; Si -0.16 1.71 1.71; O -1.86 1.64 -0.98; H 0.27 -2.20 -1.53; H -0.66 -0.99 -2.43; Si 1.75 -0.64 -2.56; O -1.63 2.46 1.52; O 2.96 -0.61 -1.44; O 0.67 3.07 1.23; O 0.03 1.14 3.26; O -2.15 -2.14 1.67; O -3.44 -0.33 -0.63; Si -3.04 0.78 -1.74"}, "highest_top": {"distance_from_the_lowest_site_Å": 3.4, "film's_bonds_changed_since_then": "none", "neighbours_Å": "C 2.41", "guest's_Bader_charge_e": 0.41, "cell's_moment_μB": 0.0, "guest's_Hirshfeld_moment_μB": 0.44, "highest_filled_level": {"over_the_film's_valence_edge_eV": 2.03, "share_on_the_guest": 0.5}, "lowest_empty_level": {"over_the_film's_valence_edge_eV": 3.5, "share_on_the_guest": 0.42}, "film's_strain_energy_eV": 2.12, "atoms_within_3.6_Å_of_the_guest_xyz": "C -0.04 2.41 -0.03; H 0.36 2.44 0.97; H -1.12 2.49 -0.07; O -2.81 -0.81 0.45; O 0.88 1.48 -2.55; O 0.39 -1.10 -2.99; Si 1.16 2.66 -1.42; H 0.10 -0.32 3.38"}, "hops": [{"top_eV": 2.6, "neighbours_at_the_top_Å": "C 2.41", "next_site_eV": 0.94, "neighbours_there_Å": "none (the nearest is H at 2.98)", "guest_moves_Å": 4.3, "film's_largest_move_Å": 2.9, "lesser_sites_passed": 1}, {"top_eV": 1.66, "neighbours_at_the_top_Å": "H 2.29, O 2.63", "next_site_eV": 1.3, "neighbours_there_Å": "none (the nearest is H at 2.48)", "guest_moves_Å": 7.0, "film's_largest_move_Å": 0.4}], "film's_bonds_changed_at_the_end": {"made": {"Si–C": 1}}, "lasting_change_in_the_film_eV": 0.0}}}, "doubts": ["Some of these results are doubtful; see the notes after them."], "notes_on_the_results": {"doubts": ["At the highest top in cell 3, in DD-PBE0, much of the spin lies in the film, away from the guest.", "At the highest top in cell 3, the state in r²SCAN, r²SCAN+rVV10, PBEsol, HSE06 and DD-PBE0 has opposite spins on different atoms, but the structure was found without spin."]}, "run_times": ["further relaxations at one charge, in r²SCAN at the searches' cutoff, in our DFT code, 3 runs (123 atoms): 60 to 76 s each on one H100.", "a stretch of the search for hops, in r²SCAN at the searches' cutoff, in our DFT code, 5 runs (123 atoms): 137 to 902 s each on one H100.", "single points in r²SCAN, with the search for lower states, in our DFT code, 6 runs (122 to 123 atoms): 130 to 483 s each on 8 vCPUs (AMD EPYC 9755).", "single points in r²SCAN, then r²SCAN+rVV10, then PBEsol, with the search for lower states, in our DFT code, 7 runs (123 atoms): 75 to 313 s each on 8 vCPUs (AMD EPYC 9755).", "single points in HSE06, then DD-PBE0, with the search for lower states, in our DFT code, 7 runs (123 atoms): 16 to 32 s each on one H100.", "relaxations of the film with the guest taken out, in r²SCAN at the searches' cutoff, in our DFT code, 3 runs (122 atoms): 113 to 481 s each on 4 vCPUs (AMD EPYC 9755).", "searches for saddles and their ends with a learned potential, and not DFT, 2 runs (123 atoms): 185 to 334 s each on one shared H100.", "saddles from proposed paths, in r²SCAN at the searches' cutoff, in our DFT code (123 atoms): 292 s on one H100."]}